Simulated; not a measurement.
{"material": "amorphous SiO₂/largely crystalline HfO₂ with an oxide layer of Ho", "family": "dipole layers between amorphous silica and largely crystalline hafnia", "design": {"dopant": "Ho", "codopant": null, "share": 50}, "added_cations_1e14_per_cm2": {"Ho": 7.26}, "method": "Learned potentials made this structure. NEP89 quenched the two films, and PET-MAD relaxed them, and then, with every mass set to 25 u, melted the middle of the stack at 5000 K, held it at 3200 K for 4.5 ps, cooled it to 1400 K in 9 ps and then to 100 K, and relaxed it. r²SCAN in our DFT code at 500 eV (PAW, Γ point, dipole correction) then relaxed it for up to 12 steps, towards 0.12 eV/Å. Atoms tagged 0 stayed where the potentials put them, and those tagged 2 moved as one body. The undoped stacks' and crystalline oxides' values were calculated beforehand in our DFT code, with the same PAW files. A threshold shift is the vacuum step of a blank, which is the same stack with a layer of HfO₂, less this stack's. The learned potential is poor for open 4f shells, so it melted Y in place of Ho, and only the DFT relaxation tells the two apart. There Ho is trivalent, with its 4f electrons held in the core, so their levels are left out of the gap.", "check_against_measurements": "This method missed its check: for six elements, differences between mean shifts were 0.32 V off, where 0.25 was allowed and predicting no change gives 0.44. That supports a large change's direction, and not its size. The other quantities are unchecked. No measured shift was compared for Ho.", "limits": "There is no silicon channel, gate metal or fixed charge, and the layer was put at the interface by hand. The potentials have no explicit long-range electrostatics. PET-MAD's energies favour large dipoles more than r²SCAN's do, so it probably exaggerates differences between layers. The slab's free faces can set its gap. The melt's height is fixed by an assumed volume for each oxide, which the added thickness mostly repeats.", "note": "This is one small glass. Its step scatters from glass to glass by 0.6 to 1.2 V, depending on the layer, so only the mean of many is a prediction. A state's shares are as our DFT code divides it among the atoms, and another division would give other shares.", "caution": "Some of these results are doubtful; see the notes after them.", "zero_of_the_shifts": "The blank only adds HfO₂ to HfO₂, which should shift nothing, yet its vacuum step lies 0.26 ± 0.05 V from that of the stack with no layer, for an unknown cause. So the zero of these shifts is unsure by about that much, and those from the blank were mostly more negative than the measured ones.", "threshold_shift_of_all_cells_V": {"mean": -0.288, "standard_error": 0.065, "cells": 128, "mean_from_the_stack_with_no_layer": -0.023}, "r2SCAN": {"vacuum_step_hafnia_less_silica_eV": -1.362, "slab_gap_eV": 4.515, "highest_filled_state_shares": {"Si": 0.0, "O": 0.95, "Hf": 0.05, "Ho": 0.0}, "lowest_empty_state_shares": {"Si": 0.0, "O": 0.39, "Hf": 0.61, "Ho": 0.0}, "threshold_shift_V": -0.433, "largest_force_left_eV_per_angstrom": 0.1, "dopants": {"Ho": {"effective_coordination_number": 5.35, "oxygen_bond_angstrom": 2.234, "share_of_its_oxygens_on_Si": 0.41, "share_of_its_oxygens_on_Hf": 0.69}}, "Si_O_Si_bridges": 42, "oxygens_on_one_Si": 12, "O_O_bonds": 0}, "structure_from_the_learned_potentials": {"cell_angstrom": [10.5, 10.5, 29.0], "elements": "Si O O Si O O Si O O O O O O O O O O O Si Si O Si O O O O Si Si O O Si O O Si Si O Si O Si Si O O O O Si Si O O O O O O O Si Si O O O Si Si Si O O Si O O O Si O O O Si O O O O Hf O O O O Hf O O O O Hf O O O O O O Hf O Hf O O Hf O O O O Hf Hf Hf Hf Hf O Hf Hf Hf Hf O Hf Hf Hf O Hf O O O O Hf O Hf O O O O O O O O O O Hf O O Hf O Hf O O O O O O O O O Ho Ho Ho Ho O O Ho Ho O Ho O O Ho", "tags": "00100110100011011001000010011011101100100111100001101101110010010111010111121121111211222212122221221222112121112122112211122111221212221122211211111111111111111111", "positions_angstrom": [[9.808, 4.388, 6.011], [6.827, 3.411, 7.805], [9.936, 6.8, 11.971], [0.954, 9.727, 6.459], [6.502, 7.398, 5.463], [4.828, 6.58, 9.93], [2.944, 4.474, 9.161], [2.878, 5.903, 8.367], [8.676, 7.563, 9.778], [0.759, 0.532, 5.473], [5.803, 4.938, 6.015], [9.678, 7.114, 7.467], [4.82, 5.644, 12.574], [4.626, 0.984, 11.461], [9.866, 4.404, 7.626], [3.154, 8.418, 9.182], [9.468, 1.884, 12.01], [4.779, 7.23, 7.3], [6.358, 0.833, 6.447], [8.827, 0.589, 11.266], [8.28, 4.0, 5.617], [10.03, 7.358, 5.904], [0.396, 3.266, 5.519], [7.738, 0.859, 7.346], [6.047, 3.253, 10.667], [0.888, 8.255, 5.778], [6.811, 3.658, 6.209], [10.138, 7.164, 10.456], [2.593, 9.88, 11.283], [4.859, 0.7, 7.163], [0.022, 4.425, 9.112], [2.892, 7.271, 11.545], [6.621, 9.416, 16.437], [3.263, 0.778, 7.597], [5.766, 3.083, 8.99], [3.152, 4.751, 10.801], [3.914, 7.117, 8.643], [10.159, 9.804, 7.481], [5.98, 1.558, 10.814], [6.037, 6.415, 6.658], [4.265, 3.652, 8.624], [8.299, 4.283, 12.708], [5.907, 1.456, 9.202], [1.519, 3.749, 8.995], [4.032, 6.116, 11.295], [0.844, 1.93, 6.324], [7.196, 6.24, 7.817], [6.655, 10.052, 5.466], [10.175, 5.834, 5.337], [2.216, 1.975, 11.452], [0.27, 5.936, 9.605], [2.39, 1.992, 6.887], [0.741, 8.35, 10.281], [3.112, 0.833, 10.817], [7.415, 8.677, 5.86], [9.25, 9.748, 12.101], [9.624, 3.759, 10.296], [3.163, 0.92, 9.2], [9.21, 0.554, 7.993], [8.287, 7.394, 8.235], [9.567, 3.525, 11.939], [6.299, 2.237, 5.602], [8.869, 8.301, 5.216], [2.31, 8.466, 10.592], [10.222, 1.77, 7.523], [8.052, 10.396, 14.279], [7.205, 0.798, 11.495], [4.268, 2.054, 15.038], [7.6, 8.695, 7.502], [9.094, 0.492, 9.645], [2.43, 9.941, 7.127], [8.867, 9.129, 13.599], [6.032, 2.704, 19.067], [7.692, 5.358, 17.98], [1.116, 5.546, 17.995], [6.222, 9.053, 23.773], [6.264, 9.365, 18.486], [2.782, 7.88, 19.7], [2.724, 9.056, 23.775], [7.8, 0.322, 18.23], [6.167, 5.414, 20.199], [6.114, 9.373, 14.581], [8.211, 8.292, 18.593], [4.469, 6.65, 21.771], [2.755, 5.409, 20.111], [2.752, 5.969, 15.921], [4.467, 2.652, 23.347], [9.72, 6.614, 23.732], [0.971, 9.375, 21.962], [2.721, 3.801, 23.784], [9.734, 0.105, 16.513], [6.218, 1.359, 23.718], [6.094, 7.884, 19.834], [2.721, 10.49, 22.241], [0.963, 1.404, 21.762], [6.223, 10.49, 22.245], [4.467, 1.4, 21.761], [4.737, 8.036, 14.719], [9.722, 10.494, 22.248], [9.722, 9.058, 23.779], [9.694, 5.785, 19.99], [4.472, 9.373, 21.956], [7.971, 1.403, 21.765], [4.472, 7.906, 23.351], [2.826, 9.395, 18.41], [9.663, 9.705, 18.331], [0.968, 2.652, 23.352], [1.011, 1.762, 19.584], [6.216, 3.801, 23.774], [1.113, 6.627, 19.664], [7.771, 6.556, 19.61], [7.925, 1.839, 19.544], [7.974, 7.906, 23.352], [2.856, 2.687, 19.358], [6.219, 5.241, 22.251], [2.72, 5.242, 22.257], [6.353, 3.974, 17.152], [1.139, 0.199, 18.315], [0.972, 7.908, 23.357], [9.719, 1.362, 23.722], [5.959, 5.442, 15.602], [4.499, 0.074, 18.214], [0.367, 4.057, 12.763], [9.721, 5.244, 22.258], [7.974, 6.652, 21.77], [4.504, 6.562, 19.602], [9.708, 0.249, 20.057], [0.463, 8.1, 18.348], [7.972, 4.126, 21.965], [7.975, 9.375, 21.959], [2.769, 0.215, 20.154], [2.721, 6.613, 23.728], [4.672, 5.297, 17.934], [2.717, 1.359, 23.713], [0.97, 4.128, 21.97], [6.224, 6.61, 23.722], [4.53, 6.727, 16.164], [8.107, 2.782, 17.635], [4.466, 4.123, 21.959], [7.969, 2.655, 23.352], [9.718, 3.803, 23.784], [4.489, 1.502, 19.681], [9.767, 2.819, 19.648], [0.967, 6.655, 21.774], [4.447, 2.855, 16.494], [7.597, 8.041, 13.643], [5.219, 0.718, 14.889], [4.523, 3.063, 13.765], [6.954, 3.069, 15.415], [2.19, 9.219, 16.503], [6.221, 0.257, 20.144], [2.463, 3.455, 12.818], [1.258, 0.764, 16.19], [0.916, 7.212, 16.218], [2.765, 4.102, 17.605], [0.958, 2.702, 17.462], [4.55, 7.964, 17.836], [7.759, 1.095, 16.092], [9.239, 6.144, 13.785], [2.637, 1.85, 14.824], [6.238, 4.337, 13.661], [10.052, 8.333, 14.405], [9.976, 5.638, 15.78], [9.737, 4.335, 17.736]]}, "structure_after_r2SCAN": {"cell_angstrom": [10.5, 10.5, 29.0], "elements": "Si O O Si O O Si O O O O O O O O O O O Si Si O Si O O O O Si Si O O Si O O Si Si O Si O Si Si O O O O Si Si O O O O O O O Si Si O O O Si Si Si O O Si O O O Si O O O Si O O O O Hf O O O O Hf O O O O Hf O O O O O O Hf O Hf O O Hf O O O O Hf Hf Hf Hf Hf O Hf Hf Hf Hf O Hf Hf Hf O Hf O O O O Hf O Hf O O O O O O O O O O Hf O O Hf O Hf O O O O O O O O O Ho Ho Ho Ho O O Ho Ho O Ho O O Ho", "tags": "00100110100011011001000010011011101100100111100001101101110010010111010111121121111211222212122221221222112121112122112211122111221212221122211211111111111111111111", "positions_angstrom": [[9.808, 4.388, 6.011], [6.827, 3.411, 7.805], [9.947, 6.796, 11.986], [0.954, 9.727, 6.459], [6.502, 7.398, 5.463], [4.813, 6.631, 9.947], [2.939, 4.472, 9.131], [2.878, 5.903, 8.367], [8.65, 7.506, 9.786], [0.759, 0.532, 5.473], [5.803, 4.938, 6.015], [9.678, 7.114, 7.467], [4.685, 5.751, 12.567], [4.627, 0.83, 11.402], [9.866, 4.404, 7.626], [3.135, 8.424, 9.153], [9.375, 1.902, 11.974], [4.779, 7.23, 7.3], [6.358, 0.833, 6.447], [8.819, 0.608, 11.192], [8.28, 4.0, 5.617], [10.03, 7.358, 5.904], [0.396, 3.266, 5.519], [7.738, 0.859, 7.346], [6.036, 3.209, 10.679], [0.888, 8.255, 5.778], [6.811, 3.658, 6.209], [10.121, 7.133, 10.46], [2.47, 9.91, 11.239], [4.859, 0.7, 7.163], [0.043, 4.404, 9.083], [2.772, 7.307, 11.494], [6.653, 9.441, 15.813], [3.263, 0.778, 7.597], [5.76, 3.08, 8.979], [3.139, 4.799, 10.75], [3.914, 7.117, 8.643], [10.159, 9.804, 7.481], [5.945, 1.491, 10.774], [6.037, 6.415, 6.658], [4.265, 3.652, 8.624], [8.342, 4.387, 12.446], [5.884, 1.458, 9.166], [1.535, 3.731, 8.946], [3.938, 6.199, 11.266], [0.844, 1.93, 6.324], [7.196, 6.24, 7.817], [6.655, 10.052, 5.466], [10.175, 5.834, 5.337], [2.282, 2.05, 11.393], [0.271, 5.892, 9.638], [2.39, 1.992, 6.887], [0.677, 8.338, 10.178], [3.083, 0.834, 10.796], [7.415, 8.677, 5.86], [9.397, 9.751, 11.865], [9.632, 3.663, 10.186], [3.167, 0.918, 9.187], [9.21, 0.554, 7.993], [8.287, 7.394, 8.235], [9.592, 3.525, 11.826], [6.299, 2.237, 5.602], [8.869, 8.301, 5.216], [2.229, 8.499, 10.518], [10.222, 1.77, 7.523], [8.037, 10.509, 13.806], [7.178, 0.699, 11.39], [4.366, 2.181, 14.616], [7.6, 8.695, 7.502], [9.089, 0.544, 9.601], [2.43, 9.941, 7.127], [8.867, 9.193, 13.317], [6.123, 2.854, 18.424], [7.799, 5.521, 17.31], [1.225, 5.71, 17.298], [6.278, 9.207, 23.042], [6.306, 9.492, 17.809], [2.832, 8.041, 18.989], [2.78, 9.21, 23.044], [7.822, 0.456, 17.565], [6.222, 5.567, 19.468], [6.073, 9.526, 13.992], [8.264, 8.446, 17.928], [4.525, 6.804, 21.04], [2.824, 5.552, 19.363], [2.849, 5.972, 15.192], [4.523, 2.807, 22.616], [9.777, 6.768, 23.001], [1.027, 9.529, 21.231], [2.777, 3.955, 23.053], [9.725, 0.356, 15.863], [6.274, 1.514, 22.987], [6.125, 8.023, 19.131], [2.777, 10.644, 21.51], [1.019, 1.559, 21.031], [6.279, 10.645, 21.514], [4.523, 1.554, 21.03], [4.678, 8.221, 14.076], [9.778, 10.649, 21.517], [9.778, 9.212, 23.048], [9.765, 5.918, 19.26], [4.528, 9.527, 21.225], [8.027, 1.558, 21.034], [4.529, 8.061, 22.62], [2.89, 9.524, 17.666], [9.702, 9.845, 17.607], [1.024, 2.807, 22.621], [1.083, 1.9, 18.859], [6.272, 3.955, 23.043], [1.178, 6.8, 18.948], [7.833, 6.718, 18.909], [8.014, 1.976, 18.877], [8.03, 8.061, 22.621], [2.931, 2.836, 18.71], [6.275, 5.395, 21.52], [2.776, 5.396, 21.526], [6.455, 4.137, 16.566], [1.189, 0.315, 17.602], [1.028, 8.063, 22.626], [9.775, 1.516, 22.991], [6.231, 5.639, 14.934], [4.557, 0.21, 17.478], [0.403, 3.942, 12.636], [9.777, 5.398, 21.527], [8.03, 6.807, 21.038], [4.553, 6.708, 18.866], [9.756, 0.39, 19.328], [0.504, 8.233, 17.632], [8.028, 4.281, 21.234], [8.031, 9.53, 21.228], [2.835, 0.352, 19.414], [2.777, 6.768, 22.997], [4.766, 5.435, 17.213], [2.773, 1.513, 22.982], [1.026, 4.282, 21.239], [6.28, 6.765, 22.991], [4.618, 6.781, 15.405], [8.2, 2.945, 17.0], [4.522, 4.278, 21.228], [8.025, 2.809, 22.62], [9.774, 3.958, 23.053], [4.552, 1.64, 18.953], [9.835, 2.963, 19.023], [1.023, 6.81, 21.043], [4.555, 3.031, 16.016], [7.563, 8.162, 13.217], [5.296, 0.853, 14.516], [4.606, 3.043, 13.259], [6.938, 3.173, 14.836], [2.182, 9.357, 15.779], [6.248, 0.393, 19.439], [2.484, 3.615, 12.692], [1.246, 0.869, 15.52], [1.006, 7.268, 15.562], [2.832, 4.248, 17.01], [1.021, 2.844, 16.88], [4.548, 8.049, 17.092], [7.718, 1.247, 15.518], [8.839, 6.287, 13.666], [2.725, 2.064, 14.462], [6.258, 4.319, 13.095], [9.936, 8.399, 14.239], [9.997, 5.724, 15.312], [9.827, 4.479, 17.192]]}, "notes_on_the_results": {"known_limit": "Where our DFT code holds a lanthanide's 4f shell in the core, it uses pslibrary's PAW files with an added f projector. That projector was set by agreement with VASP, so a repeat in VASP isn't wholly independent. "}, "run_times": ["melt and quench of 2 cells with the learned potential PET-MAD, 64 runs (164 atoms): 2,412 to 5,199 s each on 4 vCPUs (AMD EPYC, Intel Xeon).", "r²SCAN relaxation in our DFT code, 128 runs (164 atoms): 117 to 1,041 s each on 16 vCPUs (AMD EPYC, Intel Xeon).", "HSE06 single point in our DFT code, 4 runs (164 atoms): 493 to 879 s each on 16 vCPUs (AMD EPYC, Intel Xeon)."]}